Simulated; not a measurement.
{"material": "amorphous Zn₇₄Ge₂₆ oxide", "family": "amorphous oxide semiconductors", "design": {"base": "Zn", "second": "Ge", "second_percent": 26, "third": null, "third_percent": 0, "fourth": null, "fourth_percent": 0}, "nominal_atomic_percent": {"Ge": 11.5, "O": 55.75, "Zn": 32.74}, "method": "The learned potential PET-MAD-S 1.6 cooled 6 melts of about 100 atoms (starting temperature 3100 to 3700 K) at 69 to 81 K/ps, with its pressure corrected to DFT's, to 45% of their starting temperature, and then to 300 K in a few ps. r²SCAN+rVV10 then relaxed each glass's atoms and volume at 0 K. Springs kept the hot anions from pairing. So fast a quench leaves more disorder than a real glass has, and the composition may really crystallise or unmix. VASP then calculated the cells in r²SCAN+rVV10 at one k-point, without spin. A cell counts as relaxed if no force is over 0.15 eV/Å. A learned potential proposes how the ions follow a strain or a field, and directions in which it slides are pinned. That can leave one cell's modulus a fifth too high. The moduli are Voigt's averages, an upper bound. Neighbours are counted within 1.32 times the cation's usual distance to its three nearest anions, and their means are over the cations. The mean bond length averages each kind of bond's median. The formation energy is from the elements' crystals and molecules, whose runs had their own cutoff and k-meshes, with no correction. The electrons' responses are plain r²SCAN's. ε∞ is from our DFT code, by perturbation theory on a 3×3×3 mesh, with the cells as VASP had relaxed them. The ions' part of κ is VASP's, with Born charges from a finite field at one k-point. The spectrum is VASP's, of independent electrons on a 3×3×3 mesh, with the empty bands raised by HSE06's shift. Tauc's line is fitted where α is 30,000 to 200,000 per cm, and no gap is given where it ends well below the cells' lowest transitions. The index is at 633 nm, from our DFT code's ε∞, with that spectrum's dispersion.", "check_against_measurements": {"summary": "Against measurements on dense films and bulk glasses of oxides and oxynitrides, this method's mean error, and its root-mean-square error in a change, were: density 1% low and 5% (45 cases); Young's modulus 18% low and 21% (29 cases); index 1% high and 3% (34 cases); dielectric constant κ 3% low and 37% (76 cases); Tauc gap 13% low and 23% (31 cases, and 1 with no value). Over amorphous materials of all sorts, they were 1% high and 2% for 50 bond lengths, and 1% high and 13% for 53 coordination numbers. No formation energy or thermal conductivity was compared. Those cases had ε∞ from VASP's finite field at one k-point, so the index and κ with our DFT code's ε∞ haven't been compared with measurements.", "properties": {"density": {"bar": "met", "least_change_taken_as_resolved": "12%"}, "Young's modulus": {"bar": "missed, with an error in a change of 21% (23% among films), against a bar of 11% and 64% for predicting no change", "least_change_taken_as_resolved": "26%"}, "refractive index": {"bar": "missed, with an error in a change of 4.1% among films, against a bar of 3.5% and 19% for predicting no change", "least_change_taken_as_resolved": "7%"}, "dielectric constant κ": {"bar": "missed, with an error in a change of 37% (45% among films), against a bar of 15% and 90% for predicting no change", "least_change_taken_as_resolved": "57%"}, "mean bond length": {"bar": "missed, with an error in a change of 2.7% among films, against a bar of 2% and 22% for predicting no change", "least_change_taken_as_resolved": "4%"}, "mean coordination number": {"bar": "missed, with an error in a change of 13% (15% among films), against a bar of 10% and 69% for predicting no change", "least_change_taken_as_resolved": "17%"}}}, "density_g_per_cm3": {"mean": 5.169, "standard_error": 0.064, "cells": 5}, "youngs_modulus_gpa": {"mean": 84.89, "standard_error": 3.455, "cells": 5}, "refractive_index": {"mean": 1.969, "standard_error": 0.014, "cells": 3}, "static_dielectric_constant": {"mean": 11.247, "standard_error": 0.049, "cells": 3}, "mean_coordination": {"mean": 4.232, "standard_error": 0.044, "cells": 5}, "mean_bond_length_angstrom": {"mean": 1.932, "standard_error": 0.002, "cells": 5}, "formation_energy_ev_per_atom": {"mean": -1.634, "standard_error": 0.007, "cells": 5}, "reuss_lower_bound_on_youngs_modulus_gpa": 78.552, "neighbours": {"Ge": {"O": {"number": 4.211, "median_distance_angstrom": 1.77}}, "O": {"Ge": {"number": 0.866, "median_distance_angstrom": 1.77}, "Zn": {"number": 2.495, "median_distance_angstrom": 1.989}}, "Zn": {"O": {"number": 4.239, "median_distance_angstrom": 1.989}}}, "notes_on_the_results": {"remarks": ["Cell 4 gave no relaxation. The relaxation stalled.", "HSE06's highest filled and lowest empty levels at Γ, which may be a defect's, lie 2.45, 2.77, 2.86 eV apart in the cells. It puts the six levels on each side of the gap 1.31 eV further apart, on average, than r²SCAN does.", "No Tauc gap is given, since the fitted line ends below the cells' lowest transitions.", "The cells' own indices are 1.944, 1.993, 1.969, and those cells' mean density is 5.127 g/cm³."]}, "run_times": ["r²SCAN response to a field in our DFT code, 3 runs (97 to 102 atoms): 28 to 33 s each on one H100."]}